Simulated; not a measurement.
{"formula": "LiLa(CO3)2", "space_group": "C2/c", "property": "band gap under pressure", "method": {"name": "r²SCAN, from cells of slightly less and more volume with the shape and atoms relaxed, at 0 K", "program": "dft", "known_error": "In our tests of r²SCAN on nine mostly stiff crystals without moments, the gap's dE/d ln V was on average 1.0 eV from the measured one and its dE/dP 7 meV per GPa, though a soft crystal's error per GPa can be many times that."}, "notes": ["The remaining notes are on the crystal's structure and ground state.", "The gap in r²SCAN is typically 20 to 30% too narrow, by our tests."], "structure": {"cell": {"a": 10.175, "b": 7.874, "c": 6.884, "beta": 124.78}, "sites": [["Li", "4e", 0, 0.2475, 0.25], ["La", "4e", 0, 0.8053, 0.25], ["C", "8f", 0.2321, 0.4425, 0.6273], ["O", "8f", 0.1211, 0.0852, 0.1961], ["O", "8f", 0.1237, 0.3308, 0.5592], ["O", "8f", 0.2029, 0.4147, 0.0211]], "relaxed_in": "r²SCAN", "starting_structure": "a calculated one from the Materials Project"}, "values": {"gap_slope_with_pressure_meV_per_GPa": 65.7, "gap_slope_with_log_volume_eV": -6.15, "least_direct_gap_slope_with_log_volume_eV": -6.22, "hydrostatic_bulk_modulus_GPa": 93.5}, "ground_state": {"method": "r²SCAN", "program": "dft", "energy_above_hull_meV_per_atom": 0, "band_gap_eV": 5.04, "magnetic_order": "none"}, "notes_on_the_results": {"notes": ["With 2% less and more volume (steps of 0.02 in ln V), and the shape and atoms relaxed, the pressure changes by +1.97 and −1.77 GPa, which is a bulk modulus of 93.5 GPa. Each 1% of volume changes a by 0.33%, b by 0.25% and c by 0.58%, and the angles too.", "The r²SCAN gap changes by +121 meV when squeezed and by −125 meV when stretched, so dE/d ln V is −6.15 eV and dE/dP is 65.7 meV per GPa.", "The least direct gap changes by +122 meV when squeezed and by −127 meV when stretched, so its dE/d ln V is −6.22 eV and its dE/dP is 66.5 meV per GPa."]}, "run_times": {"this_property": ["r²SCAN relaxation in a fixed cell, 7 runs (20 atoms, 180 k-points): from 14 s (3 steps) to 64 s (6 steps) on 16 vCPUs, summing to 3.2 min.", "r²SCAN single point with band energies, 3 runs (20 atoms, 48 k-points): from 5 s (bands at 48 k-points) to 13 s (bands at 71 k-points) on 16 vCPUs (AMD EPYC), summing to 28 s.", "Together these used 59 vCPU-minutes."]}}